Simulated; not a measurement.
{"formula": "Ca2AlSn", "space_group": "P2_1/m", "property": "electric field gradients and quadrupole couplings", "method": {"name": "r²SCAN", "program": "dft", "known_error": "In our tests on 74 crystals, 83 quadrupole couplings of various elements lay typically 10% from the measured ones, and within 25% four times in five, though small ones can be far off."}, "notes": ["The gradients are for atoms at rest. Vzz is the tensor's principal value of largest size. A coupling is the size of eQVzz/h, for the isotope's tabulated quadrupole moment Q (Stone, IAEA, INDC(NDS)-0833, 2021). A site's number counts its element's sites in the structure's order.", "Spin–orbit coupling is left out, which can move the gradients at and beside Sn. In our tests it moved some heavy elements' by next to nothing, and Bi's in Bi₂Se₃ by over half."], "caution": "Some of these results are doubtful; see the notes after them.", "structure": {"cell": {"a": 6.204, "b": 4.39, "c": 9.033, "beta": 107.3}, "sites": [["Ca", "2e", 0.211, 0.25, 0.4301], ["Ca", "2e", 0.7082, 0.25, 0.9293], ["Al", "2e", 0.6388, 0.25, 0.2865], ["Sn", "2e", 0.1419, 0.25, 0.7861]], "relaxed_in": "r²SCAN", "starting_structure": "a guess, made by putting other elements into a known structure and scaling its cell"}, "values": {"sites": {"Ca1": {"Vzz_1e21_V_per_m2": 0.73, "asymmetry": 0.62, "isotope": "43Ca", "quadrupole_coupling_size_MHz": 0.719, "highest_NQR_line_MHz": 0.148}, "Ca2": {"Vzz_1e21_V_per_m2": 0.65, "asymmetry": 0.26, "isotope": "43Ca", "quadrupole_coupling_size_MHz": 0.645, "highest_NQR_line_MHz": 0.137}, "Al": {"Vzz_1e21_V_per_m2": 0.77, "asymmetry": 0.78, "Vzz_axis": "along b", "isotope": "27Al", "quadrupole_coupling_size_MHz": 2.72, "highest_NQR_line_MHz": 0.747}, "Sn": {"Vzz_1e21_V_per_m2": -2.15, "asymmetry": 0.14}}}, "ground_state": {"method": "r²SCAN", "program": "dft", "energy_above_hull_meV_per_atom": 63, "magnetic_order": "none"}, "notes_on_the_results": {"notes": ["By Löwdin's projections, Al's p orbital along the axis of Vzz holds 0.70 electrons, and the two across it 0.93 each on average. These counts move charge from anions to cations, so they compare only between sites with like neighbours, and to about 0.03 electron. In our tests such counts followed large changes of a gradient, but not always those of about 10%.", "At Ca1, Ca2 and Sn, a coarser mesh of k-points may change the gradient by up to a quarter, or by 0.04 × 10²¹ V/m² where it is small."]}, "run_times": {"this_property": ["r²SCAN single point with electric field gradients, 2 runs (8 atoms): 14 s (864 k-points) and 25 s (1,680 k-points) on 16 vCPUs (Intel Xeon).", "r²SCAN single point (8 atoms, 378 k-points): 5 s on 16 vCPUs (AMD EPYC).", "Together these used 12 vCPU-minutes."]}}